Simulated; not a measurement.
{"formula": "ZrV", "space_group": "P4/nmm", "property": "relaxed structure and formation energy", "method": {"name": "r²SCAN", "program": "dft", "known_error": "On magnetic metals in our tests, it missed measured formation enthalpies by 0.08 eV per atom and volumes by 2% on average. Its competing phases and elements may have used any of our builds. Put on one zero, their energies agreed within 0.13 meV per atom in nine of ten, but about one magnetic run in fifty ended in another state."}, "notes": ["A learned potential took the relaxation's first steps, and DFT finished it. No distortion of lower symmetry was looked for, except any that an order of spins or orbitals brings, so the crystal may be unstable against one.", "The hull is built from a list of measured and predicted phases of these elements, in the same method. Most of those were relaxed by a learned potential and then loosely by DFT, which in a few left the potential's cell as it was.", "In our tests the cohesive energies of 22 transition metals missed by 0.4 eV per atom on average, and a compound carries its elements' errors in proportion.", "The states at the Fermi level are averaged over about 0.1 eV.", "The formation energy is relative to ω-Zr (lower in r²SCAN than its usual form) and bcc V.", "Our list of phases has no other structure of this formula, so none was compared.", "r²SCAN can give a metal moments that are too large, or that the real one lacks, and can choose the wrong order.", "r²SCAN's large moments on V made several metals' volumes over 5% too large in our tests."], "structure": {"origin_choice": 2, "cell": {"a": 3.341, "c": 6.873}, "sites": [["Zr", "2c", 0.25, 0.25, 0.1541], ["V", "2c", 0.25, 0.25, 0.5894]], "relaxed_in": "r²SCAN", "before_relaxation": {"source": "a calculated one from the Open Quantum Materials Database", "space_group": "P4/nmm", "origin_choice": 2, "cell": {"a": 3.19, "c": 7.112}, "sites": [["Zr", "2c", 0.25, 0.25, 0.1553], ["V", "2c", 0.25, 0.25, 0.5799]]}}, "values": {"formation_energy_eV_per_atom": 0.07, "energy_above_hull_meV_per_atom": 70, "cohesive_energy_eV_per_atom": 5.11, "band_gap_eV": 0.0, "states_at_fermi_level_per_eV_per_atom": 0.93, "unenhanced_sommerfeld_coefficient_mJ_per_K2_per_mol_of_atoms": 2.19, "density_g_per_cm3": 6.16, "volume_Å3_per_atom": 19.18, "magnetic_order": "antiferromagnetic", "kind_of_order_is_decided_in_this_method": true, "net_moment_μB_per_formula_unit": 0.0, "dimensions_of_bonding": 3, "is_polar": false, "nearest_neighbours_Å": {"V–V": 2.66, "Zr–V": 2.95}, "neighbours": {"Zr": "5 V (4 at 2.95 and 1 at 2.99 Å) and 8 Zr (4 at 3.17 and 4 at 3.34 Å)", "V": "8 V (4 at 2.66 and 4 at 3.34 Å) and 5 Zr (4 at 2.95 and 1 at 2.99 Å)"}, "lowest_mixture_of_other_formulas": [{"formula": "V", "share_of_atoms": 0.5}, {"formula": "Zr", "share_of_atoms": 0.5}], "energy_above_that_mixture_meV_per_atom": 70}, "run_times": {"relaxation_and_ground_state": ["The learned potential PET-OMat, first guess at the structure, which DFT may not use (4 atoms): 9 s on 4 vCPUs (Intel Xeon).", "r²SCAN single point, 14 runs: from 6 s (4 atoms, 128 k-points, spin-polarised) to 32 s (8 atoms, 288 k-points, spin-polarised, light settings) on 4 vCPUs (AMD EPYC), summing to 3.7 min.", "r²SCAN single point, 3 runs (8 atoms, 288 k-points, spin-polarised, light settings): 8 to 12 s each on 16 vCPUs (AMD EPYC), summing to 30 s.", "r²SCAN relaxation, 4 runs (4 atoms): from 15 s (576 k-points, 6 steps) to 39 s (512 k-points, spin-polarised, 10 steps) on 4 vCPUs (AMD EPYC), summing to 1.8 min.", "r²SCAN relaxation, 2 runs (4 atoms): 15 s (2,890 k-points, 6 steps) and 24 s (2,700 k-points, spin-polarised, 4 steps) on 16 vCPUs (AMD EPYC).", "r²SCAN single point with band energies (4 atoms, 2,700 k-points, bands at 270 k-points, spin-polarised): 18 s on 16 vCPUs (AMD EPYC).", "Together these used 46 vCPU-minutes."]}}